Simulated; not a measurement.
{"formula": "NiRu2", "space_group": "C2/c", "property": "electric field gradients and quadrupole couplings", "method": {"name": "r²SCAN", "program": "our DFT code", "known_error": "In our tests on 74 crystals, none a known magnet or with a U, 83 quadrupole couplings lay typically 10% from the measured ones, but small ones can be far off, and in four salts with nearly degenerate d orbitals Fe's Mössbauer splittings were mostly 1.6 to 3 times too large."}, "notes": ["The gradients are for atoms at rest. Vzz is the tensor's principal value of largest size. A coupling is the size of eQVzz/h, for the isotope's tabulated quadrupole moment Q (Stone, IAEA, INDC(NDS)-0833, 2021).", "The gradient at Ni is less sure than the known error says. In our repeats of gradients over 0.3 × 10²¹ V/m² that passed our other checks, our DFT code's and VASP's sizes differed by over a quarter at 17 of 48 sites of Ni and 12 of 44 of Ir, against 4% of all others.", "The gradients are those of the magnetic state, whose order, uneven filling of the orbitals or slight distortion can give a site a gradient or an asymmetry that the structure's symmetry forbids. Where it makes a site's atoms differ, the largest is given. An NQR line leaves out the hyperfine field of that order, which would split it."], "caution": "Some of these results are doubtful; see the notes after them.", "values": {"sites": {"Ni": {"Vzz_1e21_V_per_m2": -1.82, "asymmetry": 0.69, "Vzz_axis": "at 85° to its shortest bond (to Ru)", "isotope": "61Ni", "quadrupole_coupling_size_MHz": 7.14, "highest_NQR_line_MHz": 3.84}, "Ru": {"Vzz_1e21_V_per_m2": -3.05, "asymmetry": 0.43, "isotope": "101Ru", "quadrupole_coupling_size_MHz": 33.9, "highest_NQR_line_MHz": 9.82}}}, "structure": {"cell": {"a": 7.854, "b": 4.537, "c": 5.034, "beta": 122.99}, "sites": [["Ni", "4e", 0, 0.083, 0.25], ["Ru", "8f", 0.1694, 0.4138, 0.7501]], "relaxed_in": "r²SCAN", "starting_structure": "a calculated one from the Alexandria database"}, "ground_state": {"method": "r²SCAN", "program": "our DFT code", "energy_above_hull_meV_per_atom": 68, "magnetic_order": "ferromagnetic", "kind_of_order_is_decided_in_this_method": false}, "notes_on_the_results": {"notes": ["By Löwdin's projections, Ni's d orbitals hold 8.76 electrons, and dxy + dx²−y² − (dxz + dyz)/2 − dz² is −0.07, with z along the axis of Vzz. These counts move charge from anions to cations, so they compare only between sites with like neighbours, and to about 0.03 electron. A positive imbalance makes Vzz more positive, but uneven p orbitals, which aren't counted, often outweigh it.", "At Ru, a coarser mesh of k-points may change the gradient by up to a quarter, or by 0.04 × 10²¹ V/m² where it is small.", "The remaining notes are on the crystal's structure and ground state.", "The magnetic order is undecided, since the lowest states are too close to rank with confidence. DFT often gives a metal weak moments that the real one lacks, so this one's may not be real."]}, "run_times": {"this_property": ["Our DFT code, r²SCAN single point with electric field gradients, 2 runs (6 atoms, spin-polarised): 69 s (2,548 k-points) and 4.0 min (5,184 k-points) on 16 vCPUs (Intel Xeon).", "Our DFT code, r²SCAN single point (6 atoms, 1,152 k-points, spin-polarised): 2.2 min on 16 vCPUs (Intel Xeon).", "Together these used 1.9 vCPU-hours."]}}